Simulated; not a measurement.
{"conductor": "Mo (bcc)", "boundary": "Σ3 (110) twist boundary", "disorientation_deg": 60.0, "guest": "Ni", "series": ["The resistance that guests add to the Σ3 (110) twist boundary of Mo (bcc)", "The resistance that Ni adds to conductors' grain boundaries"], "method": "Landauer transmission at zero bias between two semi-infinite perfect crystals, from plane-wave PAW DFT in our DFT code, in r²SCAN, PBEsol and LAK (the meta-GGA of Lebeda, Aschebrock and Kümmel), all on one structure. The junction's potential comes from a slab of 69 atoms, with about 15 Å or more of each crystal, k-points that span 38 Å or more, a Gaussian smearing of 0.1 eV and no search for lower electronic states. Each crystal's potential comes from a bulk run of its own. The plane waves fade out smoothly around 480 eV in r²SCAN, 360 eV in PBEsol and 570 eV in LAK. The conductance per area, G, is averaged over the electrons' energies at 300 K, with the atoms at rest, and is summed over 1,619 inequivalent k-points in r²SCAN, which the program refined. With G₁ and G₂ the perfect crystals' ballistic conductances, the specific resistance is 1/G − (1/G₁ + 1/G₂)/2, a formula that takes the arriving electrons' directions to be randomised. 1 fΩ m² is 10⁻¹⁵ Ω m². Those sizes and methods are of the cell with 4.75 guests per nm². The clean boundary has the same cutoffs, in its own repeat.", "structure_found_by": "The clean boundary is flat, ordered and at 0 K. 2,604 trials on interatomic potentials, ranked by the learned potential PET-MAD, proposed its forms. r²SCAN relaxed the best in a periodic bicrystal, whose boundaries are about 15 Å apart, and this is the lowest that ended soundly, or the simplest that ties with it. It was then set between two perfect crystals at r²SCAN's lattice, which were held at the offset of that bicrystal's grains, and r²SCAN relaxed the 20 Å between them again, in a slab with about 7 Å or more of each. At 1.19 guests per nm², a learned potential proposed the guest's sites, r²SCAN relaxed 7 of them, and the lowest sound one was taken. Each denser cell starts from that site in a smaller repeat, with no new search, so it needn't be the lowest form at its coverage, and whether it would form wasn't calculated. Every cell was relaxed as a bicrystal with guests at one of its two boundaries, whose grains could part and slide, and then between perfect crystals as the clean one was. The guests are an ordered array, and not a random one. The dilute guest had no moment over 0.1 μB, so no cell has spin.", "tests": "On 15 ordered grain boundaries in 11 conductors, 25 Å of each crystal in the slab changed the resistance by at most 0.5%. Relaxing a region about 10 Å thicker around each of those boundaries changed its resistance by at most 2%. As a second code, SIESTA with TBtrans repeated 200 of our smaller ordered boundaries in PBEsol, on the same structures and by the same formula. Of those, 95 had a guest, and 183 were drawn at random. It gave no result on 2 more. Our DFT code's whole resistance differed from SIESTA's by a median 1.3%, and by at most 20%. In seven null tests, in which the guest was the host's own atom in a shaken supercell, the resistance came within 1.5% of the clean boundary's, and our margin for a real change is twice that. Without the refined run, what the guests add in the main method moved by a median 0.2% of the clean boundary's resistance, and by at most 3%, in 51 cells of 19 cases. A null test at copper's coherent twin was then 3.6% off, so without that run the margin is 7% at a boundary that reflects under a tenth.", "lab_check": "We found no usable measurement of what a known amount of an impurity adds to a boundary's resistance. On elemental metals' clean boundaries this method missed its lab check, as in earlier studies, since real polycrystals resisted up to several times as much.", "the_dilute_site": {"about": "In r²SCAN, PBEsol and RPBE, on r²SCAN's structures, scaled to each method's lattice, at a fixed length and at 0 K. A negative energy favours the boundary over the guest's lowest site in the bulk. In 20 tests, twice the area moved such an energy by about 0.04 eV on average (3 to 6% of the mean size), and by 0.2 eV at most. The lab check above isn't of these energies.", "sort": "in place of Mo", "distance_from_the_boundary's_plane_A": 1.28, "segregation_energy_eV": {"r²SCAN": -0.4, "PBEsol": -0.38, "RPBE": -0.36}}, "by_coverage": [{"guests_per_nm2": 1.19, "guests'_spacing_along_their_rows_and_between_those_A": [9.5, 8.9], "doubts": ["Some of these results are doubtful; see the notes after them."], "results": {"r²SCAN": {"specific_resistance_fOhm_m2": 0.808, "conductance_per_fOhm_m2": 0.598, "perfect_crystal's_ballistic_conductance_per_fOhm_m2": 1.16, "percent_of_channels_reflected": 48.3, "percent_that_must_reflect_for_want_of_a_channel_at_the_same_wavevector_of_this_cell": 7.0, "program's_estimate_of_the_k_sum's_error_in_the_conductance_percent": 0.7}, "PBEsol": {"specific_resistance_fOhm_m2": 0.783, "conductance_per_fOhm_m2": 0.618, "perfect_crystal's_ballistic_conductance_per_fOhm_m2": 1.2, "percent_of_channels_reflected": 48.4, "percent_that_must_reflect_for_want_of_a_channel_at_the_same_wavevector_of_this_cell": 6.0, "program's_estimate_of_the_k_sum's_error_in_the_conductance_percent": 0.7}, "LAK": {"specific_resistance_fOhm_m2": 0.839, "conductance_per_fOhm_m2": 0.5754, "perfect_crystal's_ballistic_conductance_per_fOhm_m2": 1.11, "percent_of_channels_reflected": 48.3, "percent_that_must_reflect_for_want_of_a_channel_at_the_same_wavevector_of_this_cell": 7.0, "program's_estimate_of_the_k_sum's_error_in_the_conductance_percent": 0.7}}, "clean_boundary's_specific_resistance_fOhm_m2": {"r²SCAN": 0.76, "PBEsol": 0.741, "LAK": 0.792}, "added_resistance_fOhm_m2": {"r²SCAN": 0.048, "PBEsol": 0.041, "LAK": 0.047}, "added_as_percent_of_the_clean": {"r²SCAN": 6, "PBEsol": 6, "LAK": 6}, "agreement": "All 3 methods with a value have it raise the resistance, by 6%.", "in_r²SCAN": {"guest's_neighbours_within_1.25_times_its_shortest_bonds_A": {"Mo": [2.64, 2.65, 2.66, 2.67, 2.71, 2.72, 2.81, 2.83, 2.97, 3.06, 3.07, 3.13, 3.15]}, "widening_over_the_clean_boundary_A": -0.04, "grains'_slide_from_the_start_A": 0.04, "largest_change_in_a_distance_under_3.5_A_from_the_start_A": 0.01, "guest's_Bader_charge_e": -0.51}, "notes_on_the_results": {"doubts": ["In r²SCAN and PBEsol and LAK this cell or the clean one lacks the second, refined self-consistent run, so their difference is less sure."]}}, {"guests_per_nm2": 2.37, "guests'_spacing_along_their_rows_and_between_those_A": [5.5, 7.7], "doubts": ["Some of these results are doubtful; see the notes after them."], "results": {"r²SCAN": {"specific_resistance_fOhm_m2": 0.848, "conductance_per_fOhm_m2": 0.5841, "perfect_crystal's_ballistic_conductance_per_fOhm_m2": 1.16, "percent_of_channels_reflected": 49.5, "percent_that_must_reflect_for_want_of_a_channel_at_the_same_wavevector_of_this_cell": 8.0, "program's_estimate_of_the_k_sum's_error_in_the_conductance_percent": 0.8}, "PBEsol": {"specific_resistance_fOhm_m2": 0.82, "conductance_per_fOhm_m2": 0.6043, "perfect_crystal's_ballistic_conductance_per_fOhm_m2": 1.2, "percent_of_channels_reflected": 49.5, "percent_that_must_reflect_for_want_of_a_channel_at_the_same_wavevector_of_this_cell": 8.0, "program's_estimate_of_the_k_sum's_error_in_the_conductance_percent": 0.8}, "LAK": {"specific_resistance_fOhm_m2": 0.883, "conductance_per_fOhm_m2": 0.5611, "perfect_crystal's_ballistic_conductance_per_fOhm_m2": 1.11, "percent_of_channels_reflected": 49.5, "percent_that_must_reflect_for_want_of_a_channel_at_the_same_wavevector_of_this_cell": 9.0, "program's_estimate_of_the_k_sum's_error_in_the_conductance_percent": 0.7}}, "clean_boundary's_specific_resistance_fOhm_m2": {"r²SCAN": 0.76, "PBEsol": 0.741, "LAK": 0.792}, "added_resistance_fOhm_m2": {"r²SCAN": 0.088, "PBEsol": 0.079, "LAK": 0.091}, "added_as_percent_of_the_clean": {"r²SCAN": 12, "PBEsol": 11, "LAK": 12}, "agreement": "All 3 methods with a value have it raise the resistance, by 11% to 12%.", "in_r²SCAN": {"guest's_neighbours_within_1.25_times_its_shortest_bonds_A": {"Mo": [2.64, 2.64, 2.65, 2.66, 2.72, 2.74, 2.83, 2.83, 2.96, 3.06, 3.07, 3.09, 3.11]}, "widening_over_the_clean_boundary_A": -0.08, "grains'_slide_from_the_start_A": 0.09, "largest_change_in_a_distance_under_3.5_A_from_the_start_A": 0.09, "guest's_Bader_charge_e": -0.52}, "notes_on_the_results": {"doubts": ["In r²SCAN and PBEsol and LAK this cell or the clean one lacks the second, refined self-consistent run, so their difference is less sure."]}}, {"guests_per_nm2": 4.75, "guests'_spacing_along_their_rows_and_between_those_A": [2.7, 7.7], "doubts": ["Some of these results are doubtful; see the notes after them."], "results": {"r²SCAN": {"specific_resistance_fOhm_m2": 0.771, "conductance_per_fOhm_m2": 0.6114, "perfect_crystal's_ballistic_conductance_per_fOhm_m2": 1.16, "percent_of_channels_reflected": 47.2, "percent_that_must_reflect_for_want_of_a_channel_at_the_same_wavevector_of_this_cell": 11.0, "program's_estimate_of_the_k_sum's_error_in_the_conductance_percent": 0.6}, "PBEsol": {"specific_resistance_fOhm_m2": 0.748, "conductance_per_fOhm_m2": 0.6319, "perfect_crystal's_ballistic_conductance_per_fOhm_m2": 1.2, "percent_of_channels_reflected": 47.2, "percent_that_must_reflect_for_want_of_a_channel_at_the_same_wavevector_of_this_cell": 11.0, "program's_estimate_of_the_k_sum's_error_in_the_conductance_percent": 0.6}, "LAK": {"specific_resistance_fOhm_m2": 0.799, "conductance_per_fOhm_m2": 0.5887, "perfect_crystal's_ballistic_conductance_per_fOhm_m2": 1.11, "percent_of_channels_reflected": 47.1, "percent_that_must_reflect_for_want_of_a_channel_at_the_same_wavevector_of_this_cell": 11.0, "program's_estimate_of_the_k_sum's_error_in_the_conductance_percent": 0.6}}, "clean_boundary's_specific_resistance_fOhm_m2": {"r²SCAN": 0.76, "PBEsol": 0.741, "LAK": 0.792}, "added_resistance_fOhm_m2": {"r²SCAN": 0.012, "PBEsol": 0.007, "LAK": 0.008}, "added_as_percent_of_the_clean": {"r²SCAN": 2, "PBEsol": 1, "LAK": 1}, "agreement": "The change is within our margin of 3% in every method.", "in_r²SCAN": {"guest's_neighbours_within_1.25_times_its_shortest_bonds_A": {"Mo": [2.56, 2.58, 2.61, 2.8, 2.81, 2.83, 2.84, 2.85, 2.86], "Ni": [2.73, 2.73]}, "widening_over_the_clean_boundary_A": -0.17, "grains'_slide_from_the_start_A": 0.1, "largest_change_in_a_distance_under_3.5_A_from_the_start_A": 0.36, "guest's_Bader_charge_e": -0.41}, "notes_on_the_results": {"doubts": ["In r²SCAN and PBEsol and LAK this cell or the clean one lacks the second, refined self-consistent run, so their difference is less sure."]}}], "the_boundary": {"about": "In r²SCAN, for the clean boundary in the periodic bicrystal. A bond joins atoms within 3.8 Å. An atom is disturbed if its neighbours lie, as a root mean square, over a tenth of the shortest bond from their places in either grain.", "lattice_constants_A": [3.151, 3.151, 3.151], "energy_J_m2": 0.673, "excess_volume_A3_per_A2": 0.07, "repeat's_area_A2": 21.1, "the_boundary's_plane_is": "no mirror or glide plane", "disturbed_atoms_per_nm2": 28.5, "net_bonds_missing_per_nm2": 0.0, "shortest_distances_A": {"bicrystal": {"Mo–Mo": 2.7}, "bulk": {"Mo–Mo": 2.73}}}, "structure_at_4.75_guests_per_nm2": {"guest's_place_among_the_atoms_between_counted_from_0": 16, "repeat_in_the_plane_A": [[7.7178, 0.0, 0.0], [0.0, 2.7287, 0.0]], "lower_crystal": {"fills_the_heights_below_A": 3.385, "vectors_A": [[0.0, -2.7287, 0.0], [2.5726, 0.9096, 0.0], [-1.2863, 0.9096, 2.2279]], "atoms_A": [["Mo", 5.134, 0.472, 6.727]]}, "atoms_between_A": [["Mo", 6.42, 2.287, 4.501], ["Mo", 1.275, 0.468, 4.501], ["Mo", 3.846, 1.377, 4.501], ["Mo", 5.13, 0.464, 6.729], ["Mo", 2.559, 2.286, 6.728], ["Mo", 7.702, 1.376, 6.729], ["Mo", 1.275, 0.461, 8.953], ["Mo", 6.415, 2.28, 8.957], ["Mo", 3.844, 1.371, 8.961], ["Mo", 7.706, 1.379, 11.164], ["Mo", 5.118, 0.444, 11.186], ["Mo", 2.557, 2.279, 11.191], ["Mo", 6.44, 2.25, 13.353], ["Mo", 1.295, 0.441, 13.399], ["Mo", 3.82, 1.355, 13.472], ["Mo", 0.029, 1.308, 15.579], ["Ni", 2.501, -0.022, 15.604], ["Mo", 5.076, 2.296, 15.644], ["Mo", 3.731, 1.315, 17.735], ["Mo", 1.206, 2.222, 17.788], ["Mo", 6.349, 0.402, 17.791], ["Mo", 5.038, 2.222, 19.987], ["Mo", 2.473, 0.387, 19.989], ["Mo", 7.616, 1.293, 20.005], ["Mo", 6.326, 0.387, 22.22], ["Mo", 1.184, 2.204, 22.225], ["Mo", 3.756, 1.295, 22.219]], "upper_crystal": {"fills_the_heights_above_A": 23.336, "vectors_A": [[2.5726, -0.9096, 0.0], [0.0, 2.7287, 0.0], [-1.2863, -0.9096, 2.2279]], "atoms_A": [["Mo", -0.106, 1.291, 19.994]]}}, "run_times": ["r²SCAN relaxation between two leads, in our DFT code, 2 runs (45 atoms): 91 to 168 s each on 16 vCPUs (AMD EPYC, Intel Xeon).", "r²SCAN relaxation of a bicrystal and its third vector, in our DFT code, 4 runs (78 to 156 atoms): 14 to 20 s each on one H100.", "r²SCAN relaxation between two leads, in our DFT code, 2 runs (90 to 180 atoms): 281 to 1,106 s each on 32 vCPUs (Intel Xeon).", "r²SCAN transmission in our DFT code, 2 runs (138 to 276 atoms): 187 to 590 s each on one H100.", "PBEsol transmission in our DFT code, 2 runs (138 to 276 atoms): 187 to 503 s each on one H100.", "LAK transmission in our DFT code, 2 runs (138 to 276 atoms): 237 to 801 s each on one H100.", "r²SCAN transmission in our DFT code, 2 runs (69 atoms): 1,443 to 2,333 s each on 16 vCPUs (AMD EPYC, AMD EPYC 9755).", "PBEsol transmission in our DFT code, 2 runs (69 atoms): 1,312 to 2,631 s each on 16 vCPUs (AMD EPYC, Intel Xeon).", "LAK transmission in our DFT code, 2 runs (69 atoms): 2,563 to 3,972 s each on 16 vCPUs (AMD EPYC 9755, Intel Xeon).", "r²SCAN relaxation of a bicrystal and its third vector, in our DFT code, 2 runs (39 atoms): 57 to 181 s each on 16 vCPUs (AMD EPYC 9755, Intel Xeon)."]}